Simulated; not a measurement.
{"formula": "Ni2ScSbO6", "space_group": "R3", "property": "surface energy and band edges", "of": {"face": "(0 1 -1 2)", "terminations": ["half a plane of O, with O at 0.12 Å and 2 Ni at 0.45 Å beneath it as cut", "half a plane of O, with 2 O at 1.42 Å beneath it as cut"]}, "method": {"name": "r²SCAN+U (U = 2.4 eV on Ni) on a slab", "program": "dft"}, "notes": ["The cut leaves half of one plane on each side, and a face that ends in a whole plane can have very different values.", "The cut breaks 10.4 Ni–O (2.04 to 2.12 Å), 5.2 Sc–O (2.05 to 2.19 Å) and 1.7 Sb–O (1.97 Å) bonds per nm², for the two new faces together.", "The slab's two sides differ, so its energy and stress are their means, and any pair of numbers is in the order of the terminations.", "With a U, the d or f electrons at a face may have several states, and no other was sought.", "The slab is bare and stoichiometric. A learned potential (PET-OMat) chose its cut.", "The values leave out spin–orbit coupling.", "The remaining notes are on the crystal's structure and ground state.", "In our tests on oxides of divalent Mn or Ni, the gap in r²SCAN with a U was mostly too narrow, by up to 1.8 eV.", "r²SCAN+U can choose the wrong magnetic order, or give one to a crystal that really has none."], "caution": "Some of these results are doubtful; see the notes after them.", "structure": {"cell": {"a": 5.174, "c": 14.066}, "sites": [["Ni", "3a", 0, 0, 0], ["Ni", "3a", 0, 0, 0.4951], ["Sc", "3a", 0, 0, 0.2033], ["Sb", "3a", 0, 0, 0.6967], ["O", "9b", 0.0298, 0.3472, 0.7642], ["O", "9b", 0.0375, 0.6667, 0.269]], "relaxed_in": "r²SCAN+U (U = 2.4 eV on Ni)", "starting_structure": "a calculated one from the Materials Project", "slab": {"atoms": 100, "thickness_A": 18.9, "surface_cell": {"a": 7.59, "b": 7.59, "gamma": 85.9}}}, "values": {"mean_surface_energy_J_per_m2": null, "ionisation_energy_eV": null, "electron_affinity_eV": null}, "ground_state": {"method": "r²SCAN+U", "program": "dft", "energy_above_hull_meV_per_atom": 0, "magnetic_order": "ferrimagnetic"}, "notes_on_the_results": {"notes": ["As cut, the slab has an electric field inside, from a polar cut or from charge that passes between its sides, and it wasn't relaxed. Another termination of this face needn't have one. Such a field tilts a slab's levels, and makes its energy depend on its thickness. So its figures are unreliable, and none is given as a value.", "The remaining notes are on the crystal's structure and ground state.", "Its opposed Ni moments are equal, as in an antiferromagnet, and it counts as ferrimagnetic only because no symmetry relates their sites."], "on_the_method": {"known_error": "None applies, since it gives no value."}}, "run_times": {"this_property": ["The learned potential PET-OMat, first guess at the structure, which DFT may not use (10 atoms): 11 s on 4 vCPUs (AMD EPYC).", "The learned potential PET-OMat, screening and relaxations of candidate slabs, 6 runs (at most 96 atoms): from 53 s (1 face) to 3.8 min (14 faces) on 16 vCPUs, summing to 11 min.", "r²SCAN+U single point, 21 runs (spin-polarised): from 16 s (20 atoms, 63 k-points) to 37 min (100 atoms, 64 k-points, cell with vacuum) on 16 vCPUs (AMD EPYC), summing to 1.8 h.", "r²SCAN+U single point, 2 runs (spin-polarised, cell with vacuum): 8.8 min (80 atoms, 70 k-points) and 17 min (100 atoms, 77 k-points) on 32 vCPUs (AMD EPYC).", "r²SCAN+U single point, 4 runs (10 atoms, spin-polarised): from 18 s (96 k-points) to 26 s (112 k-points) on 4 vCPUs (AMD EPYC), summing to 91 s.", "r²SCAN+U single point, 3 runs (spin-polarised): from 53 s (10 atoms, 2,030 k-points) to 15 min (50 atoms, 70 k-points, cell with vacuum) on 16 vCPUs, summing to 17 min.", "r²SCAN+U single point, 2 runs (spin-polarised): 24 s (10 atoms, 120 k-points) and 4.5 min (40 atoms, 12 k-points, cell with vacuum) on 4 vCPUs (Intel Xeon).", "r²SCAN+U relaxation in a fixed cell (40 atoms, 9 k-points, spin-polarised, cell with vacuum, 6 steps): 6 s on one H100 GPU.", "r²SCAN+U relaxation in a fixed cell, 2 runs (50 atoms, spin-polarised, cell with vacuum): 65 s (6 k-points, 6 steps) and 3.2 min (35 k-points, 5 steps) on 16 vCPUs (AMD EPYC).", "r²SCAN+U relaxation in a fixed cell, 2 runs (spin-polarised, cell with vacuum, 6 steps): 69 s (60 atoms, 9 k-points) and 10 min (80 atoms, 35 k-points) on 16 vCPUs (AMD EPYC).", "r²SCAN+U single point with band energies (60 atoms, 12 k-points, bands at 29 k-points, spin-polarised, cell with vacuum): 2.9 min on 16 vCPUs (AMD EPYC).", "r²SCAN+U single point with band energies (10 atoms, 4×4×4 k-mesh, bands at 1 k-point, spin-polarised): 9 s on 4 vCPUs (AMD EPYC).", "HSE06 single point with band energies (10 atoms, 4×4×4 k-mesh, bands at 1 k-point, spin-polarised): 25 s on 16 vCPUs (AMD EPYC).", "HSE06 single point, 2 runs (spin-polarised, cell with vacuum): 2.8 min (40 atoms, 6 k-points) and 9.3 min (50 atoms, 12 k-points) on 16 vCPUs (AMD EPYC).", "Together these used 59 vCPU-hours and 6 s of an H100.", "These runs were for 7 cuts of its faces together."]}}